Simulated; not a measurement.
{"material": "amorphous Si₀.₈Al₀.₂N₁.₂₇ on 4H-SiC", "family": "amorphous insulators on GaN and silicon carbide", "design": {"channel": "4H-SiC", "host": "Si", "guest": "Al", "share": 0.2, "nitrogen": 1}, "what": "one periodic stack of amorphous Si₀.₈Al₀.₂N₁.₂₇ and 4H-SiC(0001), with two interfaces", "formula": "Al12C120H24N84Si168", "method": "Quenched from the melt with the learned potential PET-MAD, and partly relaxed in r²SCAN with the channel's inner planes held. The barriers use this stack's line-up, HSE06 edges for the channel, and dielectric-dependent PBE0 edges for the vibrating glass. The channel is two mirrored halves, whose backs are capped with hydrogen and face each other across a gap.", "check_against_measurements": {"summary": "Barriers for holes were compared with 18 photoemission values from three groups, mostly of simple oxides on GaN. A change of insulator within one group's values was 0.63 eV off, against 1.03 eV for predicting no change, but among the metal oxides alone it was hardly better than predicting no change. Barriers for electrons failed the same check (1.6 eV off, no better than no change), and oxynitrides, the interface's own dipole and the other properties are unchecked.", "properties": {"barrier for holes": {"bar": "missed, with an error in a change of 0.63 eV, where 0.5 was allowed and predicting no change gives 1.03", "least_change_taken_as_resolved": "0.65 eV"}}, "failed": {"barrier for electrons": "an error in a change of 1.63 eV, against a bar of 0.50 and 1.60 for predicting no change"}}, "known_limit": "Against 12 measured cases on GaN and SiC, ten of this method's conduction edges were within about 0.8 eV, as often high as low. MgO's was about 3 eV too low, and that of an oxide of Al and Ti 1.5 eV too high. So a change in the barrier for electrons between insulators was no better than predicting none.", "caveats": ["By our own rule, a cell is partly crystallised if its cations' strongest Bragg peak is over half a perfect crystal's. Glassy ones have 0.15 to 0.4 of it, and some lie between.", "The hybrid's gaps of these glasses can miss those of real films by about 2 eV either way. Silica's is 9.9 eV against a measured 8.9 (Afanas'ev and Stesmans, 2000), and MgO's barriers on GaN are 2.3 eV for holes and 0.1 for electrons, against a measured 1.2 and 2.8 (Supardan and colleagues, 2019)."], "quench_ps": 13.8, "partly_crystallised": false, "strongest_bragg_peak_of_the_cations": 0.218, "barriers_ev": {"electrons": 1.011, "holes": 0.755}, "r2scan_gap_at_one_k_point_ev": 1.809, "largest_force_left_ev_angstrom": 0.017, "structure_from_learned_potential": {"lattice_angstrom": [[9.228, 5.328, 0.0], [-9.228, 5.328, 0.0], [0.0, 0.0, 46.929]], "sites_fractional": [["Si", 0.0113, 0.5011, 0.5836], ["Si", 0.1562, 0.8283, 0.5836], ["Si", 0.9956, 0.996, 0.5852], ["Si", 0.1709, 0.3343, 0.5839], ["Si", 0.3341, 0.6751, 0.5834], ["Si", 0.3328, 0.1714, 0.5839], ["Si", 0.4982, 0.5022, 0.5832], ["Si", 0.6647, 0.8386, 0.583], ["Si", 0.5, 0.0073, 0.5828], ["Si", 0.6681, 0.3353, 0.5855], ["Si", 0.8265, 0.6645, 0.585], ["Si", 0.8409, 0.1721, 0.5853], ["C", 0.1678, 0.6705, 0.5691], ["C", 0.3283, 0.0006, 0.5714], ["C", 0.164, 0.1646, 0.571], ["C", 0.3333, 0.5046, 0.5705], ["C", 0.501, 0.8394, 0.5699], ["C", 0.502, 0.3367, 0.5701], ["C", 0.6649, 0.6694, 0.571], ["C", 0.8328, 0.0021, 0.571], ["C", 0.6708, 0.1715, 0.5711], ["C", 0.8365, 0.5018, 0.573], ["C", 0.9928, 0.831, 0.5704], ["C", 0.0032, 0.3333, 0.5698], ["Si", 0.1668, 0.6672, 0.5298], ["Si", 0.3321, 0.0001, 0.5306], ["Si", 0.1659, 0.1659, 0.5306], ["Si", 0.3328, 0.5006, 0.5303], ["Si", 0.5002, 0.8345, 0.5299], ["Si", 0.5004, 0.3338, 0.5303], ["Si", 0.6667, 0.6672, 0.5302], ["Si", 0.8334, 0.0007, 0.5306], ["Si", 0.6679, 0.1679, 0.5307], ["Si", 0.8338, 0.5004, 0.5311], ["Si", 0.9984, 0.8326, 0.5303], ["Si", 0.0005, 0.333, 0.5302], ["C", 0.1667, 0.5, 0.517], ["C", 0.3333, 0.8333, 0.517], ["C", 0.1667, 1.0, 0.517], ["C", 0.3333, 0.3333, 0.517], ["C", 0.5, 0.6667, 0.517], ["C", 0.5, 0.1667, 0.517], ["C", 0.6667, 0.5, 0.517], ["C", 0.8333, 0.8333, 0.517], ["C", 0.6667, 1.0, 0.517], ["C", 0.8333, 0.3333, 0.517], ["C", 0.0, 0.6667, 0.517], ["C", 0.0, 0.1667, 0.517], ["Si", 0.1667, 0.5, 0.4766], ["Si", 0.3333, 0.8333, 0.4766], ["Si", 0.1667, 1.0, 0.4766], ["Si", 0.3333, 0.3333, 0.4766], ["Si", 0.5, 0.6667, 0.4766], ["Si", 0.5, 0.1667, 0.4766], ["Si", 0.6667, 0.5, 0.4766], ["Si", 0.8333, 0.8333, 0.4766], ["Si", 0.6667, 1.0, 0.4766], ["Si", 0.8333, 0.3333, 0.4766], ["Si", 0.0, 0.6667, 0.4766], ["Si", 0.0, 0.1667, 0.4766], ["C", 0.1667, 0.6667, 0.4632], ["C", 0.3333, 0.0, 0.4632], ["C", 0.1667, 0.1667, 0.4632], ["C", 0.3333, 0.5, 0.4632], ["C", 0.5, 0.8333, 0.4632], ["C", 0.5, 0.3333, 0.4632], ["C", 0.6667, 0.6667, 0.4632], ["C", 0.8333, 0.0, 0.4632], ["C", 0.6667, 0.1667, 0.4632], ["C", 0.8333, 0.5, 0.4632], ["C", 0.0, 0.8333, 0.4632], ["C", 0.0, 0.3333, 0.4632], ["Si", 0.1667, 0.6667, 0.423], ["Si", 0.3333, 0.0, 0.423], ["Si", 0.1667, 0.1667, 0.423], ["Si", 0.3333, 0.5, 0.423], ["Si", 0.5, 0.8333, 0.423], ["Si", 0.5, 0.3333, 0.423], ["Si", 0.6667, 0.6667, 0.423], ["Si", 0.8333, 0.0, 0.423], ["Si", 0.6667, 0.1667, 0.423], ["Si", 0.8333, 0.5, 0.423], ["Si", 0.0, 0.8333, 0.423], ["Si", 0.0, 0.3333, 0.423], ["C", 1.0, 0.5, 0.4097], ["C", 0.1667, 0.8333, 0.4097], ["C", 0.0, 0.0, 0.4097], ["C", 0.1667, 0.3333, 0.4097], ["C", 0.3333, 0.6667, 0.4097], ["C", 0.3333, 0.1667, 0.4097], ["C", 0.5, 0.5, 0.4097], ["C", 0.6667, 0.8333, 0.4097], ["C", 0.5, 1.0, 0.4097], ["C", 0.6667, 0.3333, 0.4097], ["C", 0.8333, 0.6667, 0.4097], ["C", 0.8333, 0.1667, 0.4097], ["Si", 1.0, 0.5, 0.3693], ["Si", 0.1667, 0.8333, 0.3693], ["Si", 0.0, 0.0, 0.3693], ["Si", 0.1667, 0.3333, 0.3693], ["Si", 0.3333, 0.6667, 0.3693], ["Si", 0.3333, 0.1667, 0.3693], ["Si", 0.5, 0.5, 0.3693], ["Si", 0.6667, 0.8333, 0.3693], ["Si", 0.5, 1.0, 0.3693], ["Si", 0.6667, 0.3333, 0.3693], ["Si", 0.8333, 0.6667, 0.3693], ["Si", 0.8333, 0.1667, 0.3693], ["C", 0.1667, 0.6667, 0.3559], ["C", 0.3333, 0.0, 0.3559], ["C", 0.1667, 0.1667, 0.3559], ["C", 0.3333, 0.5, 0.3559], ["C", 0.5, 0.8333, 0.3559], ["C", 0.5, 0.3333, 0.3559], ["C", 0.6667, 0.6667, 0.3559], ["C", 0.8333, 0.0, 0.3559], ["C", 0.6667, 0.1667, 0.3559], ["C", 0.8333, 0.5, 0.3559], ["C", 0.0, 0.8333, 0.3559], ["C", 0.0, 0.3333, 0.3559], ["H", 0.1667, 0.6667, 0.3331], ["H", 0.3333, 0.0, 0.3331], ["H", 0.1667, 0.1667, 0.3331], ["H", 0.3333, 0.5, 0.3331], ["H", 0.5, 0.8333, 0.3331], ["H", 0.5, 0.3333, 0.3331], ["H", 0.6667, 0.6667, 0.3331], ["H", 0.8333, 0.0, 0.3331], ["H", 0.6667, 0.1667, 0.3331], ["H", 0.8333, 0.5, 0.3331], ["H", 0.0, 0.8333, 0.3331], ["H", 0.0, 0.3333, 0.3331], ["Si", 0.9933, 0.495, 0.999], ["Si", 0.169, 0.8356, 0.9997], ["Si", 0.0073, 0.0056, 0.9961], ["Si", 0.1569, 0.3323, 0.9989], ["Si", 0.332, 0.6682, 0.0006], ["Si", 0.3315, 0.1803, 0.9985], ["Si", 0.5001, 0.5084, 0.0008], ["Si", 0.6671, 0.8349, 0.0003], ["Si", 0.5008, 0.0059, 0.9989], ["Si", 0.6629, 0.3388, 1.0], ["Si", 0.8385, 0.6703, 0.9987], ["Si", 0.8277, 0.1641, 0.0001], ["C", 0.1632, 0.6646, 0.0129], ["C", 0.335, 0.0085, 0.0118], ["C", 0.1641, 0.1702, 0.013], ["C", 0.3287, 0.4999, 0.0129], ["C", 0.4999, 0.838, 0.0138], ["C", 0.4989, 0.3392, 0.0136], ["C", 0.6697, 0.6707, 0.0133], ["C", 0.8357, 0.0009, 0.0121], ["C", 0.6643, 0.1704, 0.0127], ["C", 0.8317, 0.5016, 0.0135], ["C", 0.0023, 0.8385, 0.0122], ["C", 0.9942, 0.3321, 0.0136], ["Si", 0.1656, 0.6658, 0.0533], ["Si", 0.3339, 0.0019, 0.0529], ["Si", 0.1658, 0.1668, 0.0531], ["Si", 0.3321, 0.4995, 0.0534], ["Si", 0.5, 0.8346, 0.0537], ["Si", 0.4997, 0.3342, 0.0537], ["Si", 0.6677, 0.6675, 0.0535], ["Si", 0.8346, 0.0001, 0.0529], ["Si", 0.666, 0.1671, 0.0535], ["Si", 0.8332, 0.5004, 0.0535], ["Si", 0.0003, 0.8347, 0.0528], ["Si", 0.9991, 0.3331, 0.0536], ["C", 0.1667, 0.5, 0.0669], ["C", 0.3333, 0.8333, 0.0669], ["C", 0.1667, 1.0, 0.0669], ["C", 0.3333, 0.3333, 0.0669], ["C", 0.5, 0.6667, 0.0669], ["C", 0.5, 0.1667, 0.0669], ["C", 0.6667, 0.5, 0.0669], ["C", 0.8333, 0.8333, 0.0669], ["C", 0.6667, 1.0, 0.0669], ["C", 0.8333, 0.3333, 0.0669], ["C", 0.0, 0.6667, 0.0669], ["C", 0.0, 0.1667, 0.0669], ["Si", 0.1667, 0.5, 0.1073], ["Si", 0.3333, 0.8333, 0.1073], ["Si", 0.1667, 1.0, 0.1073], ["Si", 0.3333, 0.3333, 0.1073], ["Si", 0.5, 0.6667, 0.1073], ["Si", 0.5, 0.1667, 0.1073], ["Si", 0.6667, 0.5, 0.1073], ["Si", 0.8333, 0.8333, 0.1073], ["Si", 0.6667, 1.0, 0.1073], ["Si", 0.8333, 0.3333, 0.1073], ["Si", 0.0, 0.6667, 0.1073], ["Si", 0.0, 0.1667, 0.1073], ["C", 0.1667, 0.6667, 0.1207], ["C", 0.3333, 0.0, 0.1207], ["C", 0.1667, 0.1667, 0.1207], ["C", 0.3333, 0.5, 0.1207], ["C", 0.5, 0.8333, 0.1207], ["C", 0.5, 0.3333, 0.1207], ["C", 0.6667, 0.6667, 0.1207], ["C", 0.8333, 0.0, 0.1207], ["C", 0.6667, 0.1667, 0.1207], ["C", 0.8333, 0.5, 0.1207], ["C", 0.0, 0.8333, 0.1207], ["C", 0.0, 0.3333, 0.1207], ["Si", 0.1667, 0.6667, 0.161], ["Si", 0.3333, 0.0, 0.161], ["Si", 0.1667, 0.1667, 0.161], ["Si", 0.3333, 0.5, 0.161], ["Si", 0.5, 0.8333, 0.161], ["Si", 0.5, 0.3333, 0.161], ["Si", 0.6667, 0.6667, 0.161], ["Si", 0.8333, 0.0, 0.161], ["Si", 0.6667, 0.1667, 0.161], ["Si", 0.8333, 0.5, 0.161], ["Si", 0.0, 0.8333, 0.161], ["Si", 0.0, 0.3333, 0.161], ["C", 1.0, 0.5, 0.1743], ["C", 0.1667, 0.8333, 0.1743], ["C", 0.0, 0.0, 0.1743], ["C", 0.1667, 0.3333, 0.1743], ["C", 0.3333, 0.6667, 0.1743], ["C", 0.3333, 0.1667, 0.1743], ["C", 0.5, 0.5, 0.1743], ["C", 0.6667, 0.8333, 0.1743], ["C", 0.5, 1.0, 0.1743], ["C", 0.6667, 0.3333, 0.1743], ["C", 0.8333, 0.6667, 0.1743], ["C", 0.8333, 0.1667, 0.1743], ["Si", 1.0, 0.5, 0.2146], ["Si", 0.1667, 0.8333, 0.2146], ["Si", 0.0, 0.0, 0.2146], ["Si", 0.1667, 0.3333, 0.2146], ["Si", 0.3333, 0.6667, 0.2146], ["Si", 0.3333, 0.1667, 0.2146], ["Si", 0.5, 0.5, 0.2146], ["Si", 0.6667, 0.8333, 0.2146], ["Si", 0.5, 1.0, 0.2146], ["Si", 0.6667, 0.3333, 0.2146], ["Si", 0.8333, 0.6667, 0.2146], ["Si", 0.8333, 0.1667, 0.2146], ["C", 0.1667, 0.6667, 0.228], ["C", 0.3333, 0.0, 0.228], ["C", 0.1667, 0.1667, 0.228], ["C", 0.3333, 0.5, 0.228], ["C", 0.5, 0.8333, 0.228], ["C", 0.5, 0.3333, 0.228], ["C", 0.6667, 0.6667, 0.228], ["C", 0.8333, 0.0, 0.228], ["C", 0.6667, 0.1667, 0.228], ["C", 0.8333, 0.5, 0.228], ["C", 0.0, 0.8333, 0.228], ["C", 0.0, 0.3333, 0.228], ["H", 0.1667, 0.6667, 0.2508], ["H", 0.3333, 0.0, 0.2508], ["H", 0.1667, 0.1667, 0.2508], ["H", 0.3333, 0.5, 0.2508], ["H", 0.5, 0.8333, 0.2508], ["H", 0.5, 0.3333, 0.2508], ["H", 0.6667, 0.6667, 0.2508], ["H", 0.8333, 0.0, 0.2508], ["H", 0.6667, 0.1667, 0.2508], ["H", 0.8333, 0.5, 0.2508], ["H", 0.0, 0.8333, 0.2508], ["H", 0.0, 0.3333, 0.2508], ["N", 0.4468, 0.141, 0.6693], ["Si", 0.1903, 0.2271, 0.7407], ["Si", 0.6046, 0.8227, 0.8924], ["Si", 0.3261, 0.2093, 0.7932], ["N", 0.2619, 0.5596, 0.813], ["N", 0.6537, 0.2112, 0.8988], ["N", 0.9258, 0.0428, 0.8188], ["N", 0.3745, 0.2034, 0.8597], ["Si", 0.6513, 0.9743, 0.786], ["Si", 0.1695, 0.6697, 0.6337], ["N", 0.7951, 0.657, 0.6256], ["N", 0.8336, 0.4967, 0.9139], ["N", 0.5586, 0.8325, 0.8137], ["N", 0.1934, 0.2546, 0.9099], ["Si", 0.6647, 0.6332, 0.8534], ["Al", 0.164, 0.3152, 0.692], ["N", 0.694, 0.1399, 0.8013], ["N", 0.9923, 0.8228, 0.6725], ["N", 0.1162, 0.3076, 0.9624], ["Si", 0.4765, 0.8748, 0.8402], ["N", 0.7474, 0.2469, 0.69], ["N", 0.6504, 0.3572, 0.9625], ["Si", 0.632, 0.8362, 0.6887], ["N", 0.581, 0.6468, 0.7791], ["Si", 0.3459, 0.1953, 0.6916], ["Si", 0.8892, 0.4934, 0.7447], ["Si", 0.1104, 0.3458, 0.8931], ["N", 0.3063, 0.3275, 0.8135], ["N", 0.6523, 0.8307, 0.9632], ["Al", 0.3402, 0.2223, 0.8972], ["N", 0.4995, 0.9605, 0.7687], ["N", 0.3378, 0.2329, 0.9628], ["Al", 0.1628, 0.5236, 0.7426], ["N", 0.8626, 0.4181, 0.8216], ["Si", 0.3074, 0.0427, 0.8431], ["N", 0.1596, 0.3614, 0.7291], ["Al", 0.9034, 0.2513, 0.8365], ["N", 0.2108, 0.0362, 0.8103], ["N", 0.1694, 0.5344, 0.8977], ["N", 0.0422, 0.0136, 0.9589], ["N", 0.6865, 0.9791, 0.913], ["Si", 0.6063, 0.2671, 0.6891], ["N", 0.7144, 0.4235, 0.7576], ["N", 0.3403, 0.7171, 0.6195], ["Si", 0.3451, 0.3485, 0.6349], ["N", 0.9114, 0.5186, 0.6597], ["Si", 0.5018, 0.3771, 0.9501], ["Si", 0.6277, 0.6674, 0.636], ["N", 0.49, 0.2543, 0.7155], ["Si", 0.2474, 0.9108, 0.9025], ["N", 0.8637, 0.6657, 0.9624], ["Si", 0.4997, 0.6731, 0.9503], ["N", 0.9715, 0.9609, 0.6215], ["N", 0.6475, 0.8367, 0.6218], ["N", 0.0263, 0.3083, 0.8018], ["N", 0.6714, 0.4687, 0.8639], ["Al", 0.5161, 0.146, 0.9294], ["Si", 0.9529, 0.1396, 0.7876], ["Al", 0.0213, 0.6701, 0.6848], ["N", 0.5018, 0.2325, 0.798], ["N", 0.9138, 0.833, 0.7852], ["N", 0.3548, 0.3609, 0.6729], ["N", 0.2005, 0.7167, 0.6687], ["Si", 0.8315, 0.5321, 0.8424], ["Si", 0.4911, 0.1673, 0.6341], ["N", 0.177, 0.1449, 0.7055], ["Si", 0.0256, 0.954, 0.8152], ["Si", 0.0389, 0.8089, 0.8707], ["Al", 0.0251, 0.8339, 0.9465], ["Si", 0.3499, 0.8341, 0.686], ["Al", 0.017, 0.5877, 0.8985], ["N", 0.3547, 0.1977, 0.6205], ["N", 0.6568, 0.3284, 0.6227], ["N", 0.5089, 0.872, 0.6697], ["Al", 0.8427, 0.0098, 0.6388], ["N", 0.4544, 0.7932, 0.8709], ["N", 0.8803, 0.1829, 0.6214], ["N", 0.5936, 0.6687, 0.6717], ["N", 0.0566, 0.798, 0.9079], ["N", 0.1092, 0.7852, 0.6194], ["N", 0.9569, 0.4545, 0.9622], ["Al", 0.4505, 0.3698, 0.8405], ["N", 0.027, 0.5354, 0.7664], ["N", 0.4233, 0.986, 0.8282], ["N", 0.6403, 0.4396, 0.6742], ["N", 0.8103, 0.1491, 0.9628], ["N", 0.0641, 0.109, 0.7646], ["N", 0.8037, 0.0961, 0.8626], ["Al", 0.7103, 0.3231, 0.794], ["Si", 0.9294, 0.9083, 0.6938], ["Si", 0.5054, 0.073, 0.7972], ["N", 0.0397, 0.348, 0.6705], ["N", 0.8115, 0.9502, 0.6767], ["N", 0.9796, 0.634, 0.8615], ["Si", 0.5121, 0.6507, 0.7438], ["N", 0.5771, 0.8116, 0.7237], ["N", 0.4878, 0.6785, 0.9138], ["Si", 0.9087, 0.3892, 0.6836], ["N", 0.3519, 0.2742, 0.7586], ["Si", 0.7741, 0.1481, 0.8962], ["N", 0.4939, 0.5093, 0.6205], ["N", 0.3212, 0.8139, 0.9157], ["Si", 0.4314, 0.8376, 0.7408], ["N", 0.5067, 0.5281, 0.9635], ["N", 0.2224, 0.9039, 0.8662], ["N", 0.1867, 0.3315, 0.6212], ["N", 0.9772, 0.5207, 0.7128], ["N", 0.0611, 0.4988, 0.6182], ["N", 0.3312, 0.071, 0.917], ["Si", 0.33, 0.8256, 0.9515], ["N", 0.7216, 0.8029, 0.8691], ["N", 0.5022, 0.0187, 0.6199], ["Si", 0.5343, 0.5034, 0.6877], ["Si", 0.3364, 0.6814, 0.8989], ["Si", 0.4958, 0.8636, 0.6334], ["N", 0.4971, 0.5634, 0.84], ["Si", 0.8279, 0.4989, 0.9499], ["N", 0.8959, 0.8525, 0.7264], ["Si", 0.9606, 0.3014, 0.9484], ["N", 0.3306, 0.8706, 0.7183], ["N", 0.3512, 0.6836, 0.9637], ["N", 0.9819, 0.9052, 0.8508], ["Si", 0.1679, 0.1921, 0.9461], ["Si", 0.7529, 0.4799, 0.6452], ["N", 0.9427, 0.2719, 0.9114], ["N", 0.5064, 0.9964, 0.9591], ["Si", 0.9828, 0.82, 0.6363], ["N", 0.7669, 0.6309, 0.8236], ["Al", 0.0579, 0.4988, 0.8022], ["Si", 0.8574, 0.9695, 0.853], ["Si", 0.6729, 0.9888, 0.9494], ["Si", 0.914, 0.9391, 0.7562], ["Si", 0.4515, 0.6373, 0.8114], ["Si", 0.036, 0.3384, 0.6344], ["N", 0.185, 0.8319, 0.9637], ["N", 0.8018, 0.0103, 0.7676], ["N", 0.3531, 0.6537, 0.7504], ["N", 0.5193, 0.3574, 0.9147], ["Si", 0.526, 0.3699, 0.743], ["N", 0.5297, 0.5193, 0.7248], ["Si", 0.1877, 0.3768, 0.8245], ["Si", 0.7487, 0.6936, 0.7927], ["Si", 0.6738, 0.3854, 0.8974], ["N", 0.0904, 0.3286, 0.8558]]}, "structure_after_r2scan": {"lattice_angstrom": [[9.228, 5.328, 0.0], [-9.228, 5.328, 0.0], [0.0, 0.0, 46.929]], "sites_fractional": [["Si", 0.0116, 0.4987, 0.584], ["Si", 0.1571, 0.8259, 0.5838], ["Si", 0.9968, 0.9938, 0.5855], ["Si", 0.1716, 0.3323, 0.5841], ["Si", 0.3346, 0.6726, 0.5835], ["Si", 0.3337, 0.1694, 0.584], ["Si", 0.4986, 0.4999, 0.5834], ["Si", 0.6655, 0.8362, 0.5832], ["Si", 0.5007, 0.0045, 0.5831], ["Si", 0.6683, 0.3328, 0.5855], ["Si", 0.8273, 0.6621, 0.5851], ["Si", 0.8414, 0.1697, 0.5856], ["C", 0.1682, 0.6681, 0.5693], ["C", 0.3292, 0.9985, 0.5716], ["C", 0.1647, 0.1628, 0.5712], ["C", 0.3339, 0.5025, 0.5707], ["C", 0.5018, 0.8372, 0.57], ["C", 0.5025, 0.335, 0.5702], ["C", 0.6657, 0.6675, 0.5712], ["C", 0.8336, 1.0, 0.5713], ["C", 0.671, 0.1692, 0.5713], ["C", 0.8371, 0.4998, 0.5731], ["C", 0.9939, 0.8291, 0.5705], ["C", 0.0035, 0.3313, 0.57], ["Si", 0.1669, 0.6668, 0.5299], ["Si", 0.3321, 0.9996, 0.5307], ["Si", 0.1658, 0.1655, 0.5307], ["Si", 0.3328, 0.5003, 0.5303], ["Si", 0.5004, 0.8342, 0.5299], ["Si", 0.5006, 0.3335, 0.5303], ["Si", 0.6668, 0.6669, 0.5303], ["Si", 0.8334, 0.0003, 0.5306], ["Si", 0.668, 0.1675, 0.5307], ["Si", 0.8341, 0.5, 0.5311], ["Si", 0.9985, 0.8323, 0.5304], ["Si", 0.0005, 0.3327, 0.5303], ["C", 0.1667, 0.5, 0.517], ["C", 0.3333, 0.8333, 0.517], ["C", 0.1667, 1.0, 0.517], ["C", 0.3333, 0.3333, 0.517], ["C", 0.5, 0.6667, 0.517], ["C", 0.5, 0.1667, 0.517], ["C", 0.6667, 0.5, 0.517], ["C", 0.8333, 0.8333, 0.517], ["C", 0.6667, 1.0, 0.517], ["C", 0.8333, 0.3333, 0.517], ["C", 0.0, 0.6667, 0.517], ["C", 0.0, 0.1667, 0.517], ["Si", 0.1667, 0.5, 0.4766], ["Si", 0.3333, 0.8333, 0.4766], ["Si", 0.1667, 1.0, 0.4766], ["Si", 0.3333, 0.3333, 0.4766], ["Si", 0.5, 0.6667, 0.4766], ["Si", 0.5, 0.1667, 0.4766], ["Si", 0.6667, 0.5, 0.4766], ["Si", 0.8333, 0.8333, 0.4766], ["Si", 0.6667, 1.0, 0.4766], ["Si", 0.8333, 0.3333, 0.4766], ["Si", 0.0, 0.6667, 0.4766], ["Si", 0.0, 0.1667, 0.4766], ["C", 0.1667, 0.6667, 0.4632], ["C", 0.3333, 0.0, 0.4632], ["C", 0.1667, 0.1667, 0.4632], ["C", 0.3333, 0.5, 0.4632], ["C", 0.5, 0.8333, 0.4632], ["C", 0.5, 0.3333, 0.4632], ["C", 0.6667, 0.6667, 0.4632], ["C", 0.8333, 0.0, 0.4632], ["C", 0.6667, 0.1667, 0.4632], ["C", 0.8333, 0.5, 0.4632], ["C", 0.0, 0.8333, 0.4632], ["C", 0.0, 0.3333, 0.4632], ["Si", 0.1667, 0.6667, 0.423], ["Si", 0.3333, 0.0, 0.423], ["Si", 0.1667, 0.1667, 0.423], ["Si", 0.3333, 0.5, 0.423], ["Si", 0.5, 0.8333, 0.423], ["Si", 0.5, 0.3333, 0.423], ["Si", 0.6667, 0.6667, 0.423], ["Si", 0.8333, 0.0, 0.423], ["Si", 0.6667, 0.1667, 0.423], ["Si", 0.8333, 0.5, 0.423], ["Si", 0.0, 0.8333, 0.423], ["Si", 0.0, 0.3333, 0.423], ["C", 1.0, 0.5, 0.4097], ["C", 0.1667, 0.8333, 0.4097], ["C", 0.0, 0.0, 0.4097], ["C", 0.1667, 0.3333, 0.4097], ["C", 0.3333, 0.6667, 0.4097], ["C", 0.3333, 0.1667, 0.4097], ["C", 0.5, 0.5, 0.4097], ["C", 0.6667, 0.8333, 0.4097], ["C", 0.5, 1.0, 0.4097], ["C", 0.6667, 0.3333, 0.4097], ["C", 0.8333, 0.6667, 0.4097], ["C", 0.8333, 0.1667, 0.4097], ["Si", 1.0, 0.5, 0.3693], ["Si", 0.1667, 0.8333, 0.3693], ["Si", 0.0, 0.0, 0.3693], ["Si", 0.1667, 0.3333, 0.3693], ["Si", 0.3333, 0.6667, 0.3693], ["Si", 0.3333, 0.1667, 0.3693], ["Si", 0.5, 0.5, 0.3693], ["Si", 0.6667, 0.8333, 0.3693], ["Si", 0.5, 1.0, 0.3693], ["Si", 0.6667, 0.3333, 0.3693], ["Si", 0.8333, 0.6667, 0.3693], ["Si", 0.8333, 0.1667, 0.3693], ["C", 0.1667, 0.6667, 0.3559], ["C", 0.3333, 0.0, 0.3559], ["C", 0.1667, 0.1667, 0.3559], ["C", 0.3333, 0.5, 0.3559], ["C", 0.5, 0.8333, 0.3559], ["C", 0.5, 0.3333, 0.3559], ["C", 0.6667, 0.6667, 0.3559], ["C", 0.8333, 0.0, 0.3559], ["C", 0.6667, 0.1667, 0.3559], ["C", 0.8333, 0.5, 0.3559], ["C", 0.0, 0.8333, 0.3559], ["C", 0.0, 0.3333, 0.3559], ["H", 0.1667, 0.6667, 0.3331], ["H", 0.3333, 0.0, 0.3331], ["H", 0.1667, 0.1667, 0.3331], ["H", 0.3333, 0.5, 0.3331], ["H", 0.5, 0.8333, 0.3331], ["H", 0.5, 0.3333, 0.3331], ["H", 0.6667, 0.6667, 0.3331], ["H", 0.8333, 0.0, 0.3331], ["H", 0.6667, 0.1667, 0.3331], ["H", 0.8333, 0.5, 0.3331], ["H", 0.0, 0.8333, 0.3331], ["H", 0.0, 0.3333, 0.3331], ["Si", 0.9938, 0.4911, 0.9994], ["Si", 0.1701, 0.8318, 1.0], ["Si", 0.0078, 0.0014, 0.9965], ["Si", 0.1572, 0.3282, 0.9992], ["Si", 0.3327, 0.6647, 0.0009], ["Si", 0.3319, 0.1759, 0.999], ["Si", 0.5002, 0.5042, 0.0011], ["Si", 0.6669, 0.8312, 0.0007], ["Si", 0.501, 0.0023, 0.9992], ["Si", 0.6637, 0.3361, 0.0005], ["Si", 0.8392, 0.6667, 0.9989], ["Si", 0.8277, 0.1603, 0.0003], ["C", 0.1637, 0.6613, 0.0131], ["C", 0.3354, 0.0052, 0.012], ["C", 0.1645, 0.1668, 0.0133], ["C", 0.3291, 0.4965, 0.013], ["C", 0.5001, 0.8352, 0.014], ["C", 0.4992, 0.336, 0.0139], ["C", 0.6701, 0.6673, 0.0133], ["C", 0.836, 0.9978, 0.0122], ["C", 0.6647, 0.1677, 0.0128], ["C", 0.8326, 0.4988, 0.0138], ["C", 0.0029, 0.8349, 0.0124], ["C", 0.9946, 0.3285, 0.0138], ["Si", 0.1655, 0.665, 0.0534], ["Si", 0.3341, 0.0015, 0.053], ["Si", 0.1658, 0.1662, 0.0532], ["Si", 0.3319, 0.4987, 0.0535], ["Si", 0.5, 0.8342, 0.0538], ["Si", 0.4996, 0.3337, 0.0538], ["Si", 0.6679, 0.6669, 0.0535], ["Si", 0.8347, 0.9995, 0.053], ["Si", 0.666, 0.1667, 0.0535], ["Si", 0.8334, 0.4999, 0.0536], ["Si", 0.0003, 0.834, 0.0529], ["Si", 0.999, 0.3324, 0.0537], ["C", 0.1667, 0.5, 0.0669], ["C", 0.3333, 0.8333, 0.0669], ["C", 0.1667, 1.0, 0.0669], ["C", 0.3333, 0.3333, 0.0669], ["C", 0.5, 0.6667, 0.0669], ["C", 0.5, 0.1667, 0.0669], ["C", 0.6667, 0.5, 0.0669], ["C", 0.8333, 0.8333, 0.0669], ["C", 0.6667, 1.0, 0.0669], ["C", 0.8333, 0.3333, 0.0669], ["C", 0.0, 0.6667, 0.0669], ["C", 0.0, 0.1667, 0.0669], ["Si", 0.1667, 0.5, 0.1073], ["Si", 0.3333, 0.8333, 0.1073], ["Si", 0.1667, 1.0, 0.1073], ["Si", 0.3333, 0.3333, 0.1073], ["Si", 0.5, 0.6667, 0.1073], ["Si", 0.5, 0.1667, 0.1073], ["Si", 0.6667, 0.5, 0.1073], ["Si", 0.8333, 0.8333, 0.1073], ["Si", 0.6667, 1.0, 0.1073], ["Si", 0.8333, 0.3333, 0.1073], ["Si", 0.0, 0.6667, 0.1073], ["Si", 0.0, 0.1667, 0.1073], ["C", 0.1667, 0.6667, 0.1207], ["C", 0.3333, 0.0, 0.1207], ["C", 0.1667, 0.1667, 0.1207], ["C", 0.3333, 0.5, 0.1207], ["C", 0.5, 0.8333, 0.1207], ["C", 0.5, 0.3333, 0.1207], ["C", 0.6667, 0.6667, 0.1207], ["C", 0.8333, 0.0, 0.1207], ["C", 0.6667, 0.1667, 0.1207], ["C", 0.8333, 0.5, 0.1207], ["C", 0.0, 0.8333, 0.1207], ["C", 0.0, 0.3333, 0.1207], ["Si", 0.1667, 0.6667, 0.161], ["Si", 0.3333, 0.0, 0.161], ["Si", 0.1667, 0.1667, 0.161], ["Si", 0.3333, 0.5, 0.161], ["Si", 0.5, 0.8333, 0.161], ["Si", 0.5, 0.3333, 0.161], ["Si", 0.6667, 0.6667, 0.161], ["Si", 0.8333, 0.0, 0.161], ["Si", 0.6667, 0.1667, 0.161], ["Si", 0.8333, 0.5, 0.161], ["Si", 0.0, 0.8333, 0.161], ["Si", 0.0, 0.3333, 0.161], ["C", 1.0, 0.5, 0.1743], ["C", 0.1667, 0.8333, 0.1743], ["C", 0.0, 0.0, 0.1743], ["C", 0.1667, 0.3333, 0.1743], ["C", 0.3333, 0.6667, 0.1743], ["C", 0.3333, 0.1667, 0.1743], ["C", 0.5, 0.5, 0.1743], ["C", 0.6667, 0.8333, 0.1743], ["C", 0.5, 1.0, 0.1743], ["C", 0.6667, 0.3333, 0.1743], ["C", 0.8333, 0.6667, 0.1743], ["C", 0.8333, 0.1667, 0.1743], ["Si", 1.0, 0.5, 0.2146], ["Si", 0.1667, 0.8333, 0.2146], ["Si", 0.0, 0.0, 0.2146], ["Si", 0.1667, 0.3333, 0.2146], ["Si", 0.3333, 0.6667, 0.2146], ["Si", 0.3333, 0.1667, 0.2146], ["Si", 0.5, 0.5, 0.2146], ["Si", 0.6667, 0.8333, 0.2146], ["Si", 0.5, 1.0, 0.2146], ["Si", 0.6667, 0.3333, 0.2146], ["Si", 0.8333, 0.6667, 0.2146], ["Si", 0.8333, 0.1667, 0.2146], ["C", 0.1667, 0.6667, 0.228], ["C", 0.3333, 0.0, 0.228], ["C", 0.1667, 0.1667, 0.228], ["C", 0.3333, 0.5, 0.228], ["C", 0.5, 0.8333, 0.228], ["C", 0.5, 0.3333, 0.228], ["C", 0.6667, 0.6667, 0.228], ["C", 0.8333, 0.0, 0.228], ["C", 0.6667, 0.1667, 0.228], ["C", 0.8333, 0.5, 0.228], ["C", 0.0, 0.8333, 0.228], ["C", 0.0, 0.3333, 0.228], ["H", 0.1667, 0.6667, 0.2508], ["H", 0.3333, 0.0, 0.2508], ["H", 0.1667, 0.1667, 0.2508], ["H", 0.3333, 0.5, 0.2508], ["H", 0.5, 0.8333, 0.2508], ["H", 0.5, 0.3333, 0.2508], ["H", 0.6667, 0.6667, 0.2508], ["H", 0.8333, 0.0, 0.2508], ["H", 0.6667, 0.1667, 0.2508], ["H", 0.8333, 0.5, 0.2508], ["H", 0.0, 0.8333, 0.2508], ["H", 0.0, 0.3333, 0.2508], ["N", 0.4483, 0.1353, 0.6693], ["Si", 0.1909, 0.2169, 0.7408], ["Si", 0.6049, 0.8113, 0.8924], ["Si", 0.3262, 0.1956, 0.7932], ["N", 0.2636, 0.5478, 0.8134], ["N", 0.6556, 0.2008, 0.8991], ["N", 0.9286, 0.0293, 0.8189], ["N", 0.3782, 0.191, 0.86], ["Si", 0.6525, 0.9604, 0.7862], ["Si", 0.1721, 0.6671, 0.6337], ["N", 0.796, 0.6531, 0.6261], ["N", 0.8333, 0.4866, 0.9143], ["N", 0.5606, 0.8185, 0.8139], ["N", 0.1963, 0.2479, 0.9103], ["Si", 0.665, 0.6203, 0.8532], ["Al", 0.1639, 0.3061, 0.692], ["N", 0.6944, 0.1258, 0.8017], ["N", 0.9961, 0.8174, 0.6726], ["N", 0.1149, 0.2991, 0.9628], ["Si", 0.4733, 0.8572, 0.8398], ["N", 0.75, 0.2433, 0.6918], ["N", 0.6526, 0.3557, 0.9633], ["Si", 0.6358, 0.83, 0.689], ["N", 0.5809, 0.6331, 0.7792], ["Si", 0.3465, 0.1878, 0.6914], ["Si", 0.8907, 0.4847, 0.7449], ["Si", 0.1114, 0.3365, 0.8933], ["N", 0.3058, 0.3118, 0.814], ["N", 0.6513, 0.825, 0.9636], ["Al", 0.3393, 0.211, 0.8971], ["N", 0.5004, 0.9464, 0.769], ["N", 0.339, 0.2275, 0.9632], ["Al", 0.1632, 0.5137, 0.7424], ["N", 0.8627, 0.4045, 0.8218], ["Si", 0.3095, 0.0307, 0.8431], ["N", 0.161, 0.3515, 0.7292], ["Al", 0.9052, 0.2385, 0.8366], ["N", 0.2115, 0.023, 0.8105], ["N", 0.1689, 0.5242, 0.8987], ["N", 0.0459, 0.0072, 0.9594], ["N", 0.6876, 0.9685, 0.913], ["Si", 0.6071, 0.2601, 0.6892], ["N", 0.715, 0.4142, 0.758], ["N", 0.3426, 0.7141, 0.6197], ["Si", 0.3466, 0.3453, 0.635], ["N", 0.9118, 0.5124, 0.6602], ["Si", 0.5031, 0.3703, 0.9504], ["Si", 0.6297, 0.6631, 0.6361], ["N", 0.4892, 0.2452, 0.7154], ["Si", 0.2474, 0.8997, 0.9024], ["N", 0.8676, 0.6608, 0.9627], ["Si", 0.5003, 0.6668, 0.9506], ["N", 0.9729, 0.9571, 0.6219], ["N", 0.6492, 0.8327, 0.6222], ["N", 0.0266, 0.295, 0.8023], ["N", 0.6724, 0.4572, 0.8641], ["Al", 0.5133, 0.1348, 0.9286], ["Si", 0.9541, 0.1266, 0.7879], ["Al", 0.0244, 0.6648, 0.6849], ["N", 0.5021, 0.2183, 0.7982], ["N", 0.9153, 0.8192, 0.7849], ["N", 0.3558, 0.3547, 0.6731], ["N", 0.2028, 0.711, 0.6688], ["Si", 0.8325, 0.5199, 0.8423], ["Si", 0.4923, 0.1632, 0.6341], ["N", 0.1746, 0.1334, 0.705], ["Si", 0.0256, 0.9381, 0.815], ["Si", 0.0396, 0.7956, 0.8706], ["Al", 0.0287, 0.8276, 0.9466], ["Si", 0.352, 0.8258, 0.6862], ["Al", 0.0166, 0.5761, 0.8988], ["N", 0.3563, 0.1952, 0.6208], ["N", 0.6574, 0.3244, 0.6229], ["N", 0.5113, 0.865, 0.67], ["Al", 0.8438, 0.005, 0.6392], ["N", 0.4548, 0.7808, 0.8709], ["N", 0.8813, 0.1788, 0.6218], ["N", 0.5969, 0.6628, 0.672], ["N", 0.0573, 0.7865, 0.908], ["N", 0.1101, 0.7811, 0.6196], ["N", 0.9554, 0.4462, 0.9627], ["Al", 0.4531, 0.3563, 0.8404], ["N", 0.0265, 0.5222, 0.7668], ["N", 0.4236, 0.9722, 0.8282], ["N", 0.6418, 0.4328, 0.6745], ["N", 0.8101, 0.1419, 0.9629], ["N", 0.066, 0.0977, 0.7647], ["N", 0.8074, 0.0837, 0.8627], ["Al", 0.7111, 0.3095, 0.794], ["Si", 0.9372, 0.9059, 0.694], ["Si", 0.5061, 0.0592, 0.7972], ["N", 0.0406, 0.342, 0.6709], ["N", 0.816, 0.9455, 0.6773], ["N", 0.9797, 0.6206, 0.8618], ["Si", 0.513, 0.6401, 0.7439], ["N", 0.5787, 0.802, 0.7239], ["N", 0.488, 0.6695, 0.9141], ["Si", 0.9105, 0.384, 0.684], ["N", 0.3525, 0.2636, 0.7587], ["Si", 0.7754, 0.1365, 0.896], ["N", 0.4949, 0.506, 0.6208], ["N", 0.3234, 0.8055, 0.9158], ["Si", 0.4335, 0.8266, 0.7408], ["N", 0.5067, 0.5213, 0.9637], ["N", 0.2228, 0.892, 0.8662], ["N", 0.1881, 0.3282, 0.6216], ["N", 0.9825, 0.5164, 0.713], ["N", 0.0633, 0.4955, 0.6186], ["N", 0.3273, 0.0592, 0.9172], ["Si", 0.3319, 0.8198, 0.9515], ["N", 0.7222, 0.7894, 0.8696], ["N", 0.504, 0.0148, 0.6203], ["Si", 0.5358, 0.4964, 0.6878], ["Si", 0.3368, 0.6716, 0.8991], ["Si", 0.4978, 0.8596, 0.6337], ["N", 0.4975, 0.5489, 0.8397], ["Si", 0.8283, 0.4927, 0.9502], ["N", 0.8992, 0.8422, 0.7262], ["Si", 0.9603, 0.2942, 0.9485], ["N", 0.3324, 0.8606, 0.7187], ["N", 0.3528, 0.6786, 0.9642], ["N", 0.9806, 0.8893, 0.8507], ["Si", 0.1692, 0.1852, 0.9464], ["Si", 0.7541, 0.4746, 0.6455], ["N", 0.9431, 0.2614, 0.9115], ["N", 0.5071, 0.9908, 0.9591], ["Si", 0.9839, 0.8155, 0.6364], ["N", 0.7683, 0.6189, 0.8236], ["Al", 0.0592, 0.4861, 0.8025], ["Si", 0.8567, 0.9546, 0.8527], ["Si", 0.6728, 0.9821, 0.9493], ["Si", 0.916, 0.9273, 0.7562], ["Si", 0.454, 0.6236, 0.8109], ["Si", 0.0369, 0.3344, 0.6346], ["N", 0.1876, 0.8262, 0.964], ["N", 0.8036, 0.9961, 0.7681], ["N", 0.3542, 0.6429, 0.7506], ["N", 0.5196, 0.3436, 0.9151], ["Si", 0.5267, 0.3606, 0.743], ["N", 0.5317, 0.5102, 0.7248], ["Si", 0.1893, 0.3643, 0.8248], ["Si", 0.7503, 0.6784, 0.7921], ["Si", 0.6749, 0.3746, 0.8974], ["N", 0.0923, 0.3181, 0.8561]]}, "definitions": "The barrier for holes is the channel's valence edge less the insulator's, and that for electrons is the insulator's conduction edge less the channel's. By our own rule, the glass's valence edge passes over one filled level for every 20 anions, which in oxides usually puts it 0.2 to 0.7 eV under the highest, and with nitrogen can put it further. Its conduction edge passes over up to as many empty levels that are spread over fewer than ten atoms.", "run_times": ["r²SCAN and HSE06 on the channel's crystal (8 atoms): 8 s on 16 vCPUs (Intel Xeon).", "melt, quench and vibrations of the glass with PET-MAD, 6 runs (136 atoms): 3,605 to 3,691 s each on 4 vCPUs (AMD EPYC).", "r²SCAN relaxation of the glass in the DFT code, 5 runs (136 atoms): 85 to 642 s each on 16 vCPUs (AMD EPYC, Intel Xeon).", "levels of the glass in the DFT code, once with HSE06 and twice with dielectric-dependent PBE0, 5 runs (136 atoms): 170 to 253 s each on 16 vCPUs (AMD EPYC).", "r²SCAN relaxation of the glass in the DFT code, with no result: 170 s on 16 vCPUs (AMD EPYC).", "melt and quench of the insulator on the channel with PET-MAD, 10 runs (312 atoms): 1,284 to 2,610 s each on 16 vCPUs (AMD EPYC).", "r²SCAN relaxation of the stack in the DFT code, 10 runs (408 atoms): 209 to 476 s each on 16 vCPUs (AMD EPYC, Intel Xeon)."]}